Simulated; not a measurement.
{"material": "amorphous SiO₂/largely crystalline HfO₂ with an oxide layer of 75% Eu and 25% Ga", "family": "dipole layers between amorphous silica and largely crystalline hafnia", "design": {"dopant": "Ga", "codopant": "Eu", "share": 75}, "added_cations_1e14_per_cm2": {"Eu": 5.44, "Ga": 1.81}, "method": "Learned potentials made this structure. NEP89 quenched the two films, and PET-MAD relaxed them, and then, with every mass set to 25 u, melted the middle of the stack at 5000 K, held it at 3200 K for 4.5 ps, cooled it to 1400 K in 9 ps and then to 100 K, and relaxed it. r²SCAN in VASP at 420 eV (PAW, Γ point, dipole correction) then relaxed it for up to 12 steps, towards 0.12 eV/Å. Atoms tagged 0 stayed where the potentials put them, and those tagged 2 moved as one body. A threshold shift is the vacuum step of a blank, which is the same stack with a layer of HfO₂, less this stack's. The learned potential is poor for open 4f shells, so it melted Y in place of Eu, and only the DFT relaxation tells the two apart. There Eu is trivalent, with its 4f electrons held in the core, so their levels are left out of the gap. Our DFT code has no PAW file of Eu, Gd or Yb with 4f in the core, so VASP calculated these cells. The undoped ones are our DFT code's.", "check_against_measurements": "This method missed its check: for six elements, differences between mean shifts were 0.32 V off, where 0.25 was allowed and predicting no change gives 0.44. That supports a large change's direction, and not its size. The other quantities are unchecked. No measured shift was compared for Eu. No measured shift was compared for Ga.", "limits": "There is no silicon channel, gate metal or fixed charge, and the layer was put at the interface by hand. The potentials have no explicit long-range electrostatics. PET-MAD's energies favour large dipoles more than r²SCAN's do, so it probably exaggerates differences between layers. The slab's free faces can set its gap. The melt's height is fixed by an assumed volume for each oxide, which the added thickness mostly repeats.", "note": "This is one small glass. Its step scatters from glass to glass by 0.6 to 1.2 V, depending on the layer, so only the mean of many is a prediction. A state's shares are of its weight inside VASP's PAW spheres, and another division would give other shares.", "zero_of_the_shifts": "The blank only adds HfO₂ to HfO₂, which should shift nothing, yet its vacuum step lies 0.26 ± 0.05 V from that of the stack with no layer, for an unknown cause. So the zero of these shifts is unsure by about that much, and those from the blank were mostly more negative than the measured ones.", "threshold_shift_of_all_cells_V": {"mean": -0.338, "standard_error": 0.074, "cells": 128, "mean_from_the_stack_with_no_layer": -0.073}, "r2SCAN": {"vacuum_step_hafnia_less_silica_eV": -1.416, "slab_gap_eV": 4.059, "highest_filled_state_shares": {"O": 0.89, "Si": 0.0, "Hf": 0.04, "Eu": 0.04, "Ga": 0.02}, "lowest_empty_state_shares": {"O": 0.14, "Si": 0.0, "Hf": 0.85, "Eu": 0.01, "Ga": 0.0}, "threshold_shift_V": -0.192, "largest_force_left_eV_per_angstrom": 0.583, "dopants": {"Eu": {"effective_coordination_number": 5.22, "oxygen_bond_angstrom": 2.3, "share_of_its_oxygens_on_Si": 0.5, "share_of_its_oxygens_on_Hf": 0.61}, "Ga": {"effective_coordination_number": 4.37, "oxygen_bond_angstrom": 1.898, "share_of_its_oxygens_on_Si": 0.14, "share_of_its_oxygens_on_Hf": 0.71}}, "Si_O_Si_bridges": 41, "oxygens_on_one_Si": 14, "O_O_bonds": 0}, "structure_from_the_learned_potentials": {"cell_angstrom": [10.5, 10.5, 29.0], "elements": "O O O Si O Si O Si O O O Si Si O Si O Si O O Si O O O Si Si O O O Si Si O Si O Si O Si O Si O Si O O Si O Si O O O O Si O O O O O O O O O O Si O Si O Si O O O O O Si O Hf Hf O Hf O O O O O O Hf O Hf Hf O Hf O Hf O O O O O Hf Hf Hf O O Hf O Hf O O O O Hf Hf O O O Hf O O O Hf O O Hf O O O Hf O O O O O O Hf O Hf O O O Hf O O Hf O O Hf O Eu O Ga O O O O Eu O O O O Eu Ga Eu O Eu O Eu O", "tags": "11101001101000111110100100000011100101010110010010110101001111001000111022211212212212111122111211121212112121212212112221222121211121221212122111111111111111111111", "positions_angstrom": [[2.56, 5.962, 9.906], [3.897, 8.675, 19.045], [4.902, 0.256, 9.845], [3.048, 6.274, 8.421], [5.608, 5.904, 9.979], [3.704, 4.766, 5.956], [3.866, 1.414, 7.466], [5.434, 9.56, 10.858], [9.495, 8.22, 12.3], [5.513, 8.206, 5.341], [6.415, 4.256, 11.873], [8.765, 9.824, 6.274], [5.03, 0.634, 8.283], [2.208, 0.648, 5.517], [2.646, 10.022, 11.431], [6.572, 9.767, 11.946], [5.62, 7.215, 8.992], [9.475, 0.329, 12.119], [8.488, 1.525, 9.835], [8.962, 6.721, 6.465], [3.967, 4.718, 11.799], [8.94, 5.704, 7.744], [10.147, 10.12, 5.429], [2.52, 4.795, 10.99], [7.987, 1.631, 8.26], [7.657, 6.452, 5.494], [0.04, 3.918, 8.902], [5.44, 9.821, 7.391], [5.764, 9.775, 5.784], [8.961, 4.293, 8.541], [4.015, 9.154, 11.605], [5.827, 0.537, 14.742], [0.93, 1.466, 8.829], [3.611, 1.467, 5.866], [2.461, 5.691, 5.353], [5.436, 5.525, 11.575], [8.666, 0.412, 7.463], [9.207, 1.692, 11.279], [1.766, 6.825, 7.6], [1.015, 10.354, 9.037], [6.324, 6.992, 7.538], [8.202, 4.331, 9.966], [8.887, 5.8, 15.708], [6.371, 1.542, 8.333], [6.106, 6.777, 5.933], [9.797, 6.351, 16.962], [8.414, 3.063, 7.611], [5.112, 5.533, 5.53], [2.363, 10.001, 9.821], [1.471, 6.856, 5.99], [6.14, 8.451, 9.857], [10.322, 9.694, 9.964], [4.819, 0.511, 5.189], [8.707, 7.195, 14.876], [8.879, 8.308, 6.87], [5.124, 0.474, 16.272], [3.632, 4.993, 7.576], [3.628, 3.132, 5.543], [1.37, 5.02, 12.044], [0.135, 2.415, 11.09], [10.261, 9.461, 11.605], [5.781, 6.738, 12.546], [1.202, 9.896, 5.936], [1.726, 8.403, 5.456], [8.01, 4.288, 11.591], [1.096, 9.805, 7.54], [4.09, 7.516, 8.619], [7.354, 10.024, 5.457], [8.444, 2.79, 12.259], [2.335, 3.387, 10.173], [0.886, 2.807, 9.717], [10.402, 6.494, 5.723], [4.056, 9.414, 23.377], [9.313, 9.409, 23.389], [5.202, 0.661, 23.811], [2.096, 9.324, 19.243], [1.52, 4.35, 20.132], [0.276, 2.409, 21.992], [6.825, 0.853, 20.107], [5.528, 5.913, 21.992], [5.199, 4.164, 23.806], [1.929, 0.115, 17.468], [4.052, 5.91, 23.376], [8.058, 2.409, 21.806], [2.88, 6.162, 15.995], [1.394, 0.661, 22.274], [6.87, 4.09, 20.139], [0.195, 6.479, 18.815], [7.077, 1.583, 15.121], [3.108, 5.614, 19.705], [0.279, 9.411, 21.994], [8.054, 5.912, 21.805], [1.591, 0.58, 20.174], [9.34, 4.937, 19.251], [7.005, 6.424, 17.818], [1.388, 7.66, 22.27], [0.042, 0.995, 17.42], [2.221, 2.461, 19.503], [6.624, 7.743, 20.162], [2.762, 0.666, 23.75], [7.571, 0.255, 16.682], [10.456, 7.655, 23.804], [5.418, 2.37, 19.606], [5.198, 7.661, 23.808], [2.556, 2.83, 17.521], [6.901, 9.328, 17.978], [8.017, 0.661, 23.768], [7.693, 5.998, 19.678], [4.053, 2.41, 23.379], [4.762, 5.919, 18.613], [2.801, 5.907, 21.787], [9.82, 4.84, 14.789], [1.39, 4.159, 22.272], [2.807, 9.422, 21.789], [3.953, 1.244, 18.917], [5.534, 9.414, 21.997], [5.36, 7.861, 18.02], [2.061, 5.88, 17.895], [2.759, 4.162, 23.745], [9.31, 2.406, 23.389], [0.274, 5.908, 21.989], [9.13, 7.598, 19.586], [8.013, 7.662, 23.762], [6.644, 4.162, 22.288], [10.455, 4.158, 23.806], [6.006, 2.97, 17.856], [2.806, 2.409, 21.788], [1.5, 7.264, 14.948], [2.759, 7.663, 23.74], [0.261, 2.398, 18.826], [8.021, 9.361, 19.705], [0.728, 8.371, 18.004], [9.308, 5.907, 23.388], [4.501, 4.895, 15.842], [8.012, 4.16, 23.762], [8.062, 9.419, 21.806], [5.896, 4.796, 17.113], [10.46, 0.658, 23.809], [1.615, 7.398, 20.129], [6.648, 0.662, 22.291], [5.053, 1.084, 13.503], [5.533, 2.411, 21.998], [6.643, 7.662, 22.289], [9.399, 10.209, 16.141], [10.47, 8.296, 15.99], [2.073, 4.633, 14.92], [3.505, 1.178, 16.921], [4.349, 7.553, 16.405], [8.748, 5.486, 12.313], [6.743, 9.664, 14.876], [9.302, 0.092, 18.891], [8.745, 2.675, 19.517], [7.657, 4.734, 15.968], [1.319, 9.276, 12.1], [2.67, 1.007, 12.015], [2.968, 1.826, 15.183], [8.777, 2.916, 15.018], [1.825, 3.133, 15.828], [3.532, 2.454, 13.192], [0.202, 2.237, 15.806], [0.106, 6.223, 13.182], [3.956, 3.764, 19.864], [7.307, 8.166, 13.145], [8.514, 1.963, 17.296]]}, "structure_after_r2SCAN": {"cell_angstrom": [10.5, 10.5, 29.0], "elements": "O O O Si O Si O Si O O O Si Si O Si O Si O O Si O O O Si Si O O O Si Si O Si O Si O Si O Si O Si O O Si O Si O O O O Si O O O O O O O O O O Si O Si O Si O O O O O Si O Hf Hf O Hf O O O O O O Hf O Hf Hf O Hf O Hf O O O O O Hf Hf Hf O O Hf O Hf O O O O Hf Hf O O O Hf O O O Hf O O Hf O O O Hf O O O O O O Hf O Hf O O O Hf O O Hf O O Hf O Eu O Ga O O O O Eu O O O O Eu Ga Eu O Eu O Eu O", "tags": "11101001101000111110100100000011100101010110010010110101001111001000111022211212212212111122111211121212112121212212112221222121211121221212122111111111111111111111", "positions_angstrom": [[2.487, 5.962, 9.87], [3.547, 9.436, 18.752], [4.724, 0.303, 9.819], [3.048, 6.274, 8.421], [5.654, 5.956, 9.964], [3.704, 4.766, 5.956], [3.866, 1.414, 7.466], [5.312, 9.635, 10.813], [9.18, 8.133, 12.061], [5.513, 8.206, 5.341], [6.414, 4.351, 11.878], [8.765, 9.824, 6.274], [5.03, 0.634, 8.283], [2.208, 0.648, 5.517], [2.47, 9.742, 11.424], [6.444, 10.066, 11.832], [5.63, 7.264, 8.984], [9.486, 0.226, 12.062], [8.52, 1.494, 9.796], [8.962, 6.721, 6.465], [3.964, 4.826, 11.742], [8.94, 5.704, 7.744], [10.147, 10.12, 5.429], [2.48, 4.893, 11.032], [7.987, 1.631, 8.26], [7.657, 6.452, 5.494], [0.04, 3.918, 8.902], [5.44, 9.821, 7.391], [5.764, 9.775, 5.784], [8.961, 4.293, 8.541], [3.95, 9.077, 11.59], [5.535, 0.994, 14.645], [0.957, 1.435, 8.969], [3.611, 1.467, 5.866], [2.461, 5.691, 5.353], [5.44, 5.613, 11.56], [8.666, 0.412, 7.463], [9.139, 1.606, 11.284], [1.766, 6.825, 7.6], [0.987, 10.305, 9.038], [6.324, 6.992, 7.538], [8.258, 4.386, 10.008], [8.627, 6.482, 15.767], [6.371, 1.542, 8.333], [6.106, 6.777, 5.933], [9.445, 7.174, 16.998], [8.414, 3.063, 7.611], [5.112, 5.533, 5.53], [2.282, 9.798, 9.807], [1.471, 6.856, 5.99], [6.081, 8.54, 9.844], [10.227, 9.643, 9.856], [4.819, 0.511, 5.189], [8.58, 7.807, 14.806], [8.879, 8.308, 6.87], [4.723, 1.006, 16.111], [3.632, 4.993, 7.576], [3.628, 3.132, 5.543], [1.361, 5.132, 12.098], [0.01, 2.482, 11.166], [10.096, 9.3, 11.461], [5.759, 6.849, 12.509], [1.202, 9.896, 5.936], [1.726, 8.403, 5.456], [7.996, 4.182, 11.606], [1.096, 9.805, 7.54], [4.09, 7.516, 8.619], [7.354, 10.024, 5.457], [8.205, 2.609, 12.171], [2.267, 3.378, 10.367], [0.823, 2.804, 9.802], [10.402, 6.494, 5.723], [3.684, 10.234, 23.156], [8.941, 10.229, 23.169], [4.83, 1.481, 23.59], [1.773, 10.121, 19.066], [1.162, 5.193, 19.912], [-0.096, 3.229, 21.772], [6.415, 1.617, 19.936], [5.156, 6.733, 21.772], [4.827, 4.984, 23.586], [1.55, 0.773, 17.223], [3.68, 6.731, 23.156], [7.686, 3.23, 21.586], [2.654, 6.87, 15.922], [1.022, 1.481, 22.054], [6.433, 4.97, 19.952], [-0.129, 7.233, 18.79], [6.693, 2.163, 14.972], [2.806, 6.427, 19.507], [-0.093, 10.231, 21.773], [7.682, 6.733, 21.585], [1.223, 1.406, 19.953], [8.96, 5.721, 19.126], [6.682, 7.194, 17.633], [1.016, 8.48, 22.05], [-0.249, 1.877, 17.088], [1.817, 3.272, 19.244], [6.265, 8.561, 19.96], [2.39, 1.486, 23.529], [7.371, 0.982, 16.537], [10.084, 8.476, 23.584], [5.019, 3.109, 19.431], [4.826, 8.482, 23.587], [2.092, 3.433, 17.222], [6.59, 10.067, 17.796], [7.645, 1.482, 23.547], [7.342, 6.816, 19.501], [3.681, 3.231, 23.158], [4.467, 6.723, 18.449], [2.429, 6.728, 21.567], [9.672, 5.464, 15.092], [1.018, 4.979, 22.051], [2.435, 10.242, 21.569], [3.57, 2.021, 18.698], [5.162, 10.234, 21.777], [5.059, 8.644, 17.786], [1.744, 6.691, 17.767], [2.387, 4.982, 23.525], [8.938, 3.227, 23.168], [-0.098, 6.728, 21.768], [8.788, 8.394, 19.49], [7.641, 8.482, 23.542], [6.272, 4.982, 22.068], [10.083, 4.978, 23.586], [5.888, 3.653, 17.783], [2.434, 3.229, 21.568], [1.346, 7.962, 14.845], [2.387, 8.483, 23.519], [-0.112, 3.198, 18.587], [7.678, 10.14, 19.499], [0.365, 9.136, 17.976], [8.936, 6.727, 23.167], [4.126, 5.45, 15.891], [7.64, 4.98, 23.542], [7.69, 10.239, 21.586], [5.617, 5.492, 17.032], [10.088, 1.478, 23.589], [1.332, 8.211, 19.984], [6.276, 1.482, 22.071], [4.78, 1.298, 13.321], [5.161, 3.232, 21.778], [6.271, 8.482, 22.068], [9.161, 10.969, 15.934], [10.299, 9.045, 15.873], [1.735, 5.425, 14.762], [3.131, 1.799, 16.684], [4.136, 8.212, 16.154], [8.837, 5.054, 12.64], [6.534, 10.199, 14.872], [8.804, 0.931, 18.539], [8.281, 3.458, 19.184], [7.298, 5.498, 15.811], [1.136, 8.859, 11.958], [2.262, 0.687, 12.057], [2.678, 2.435, 14.89], [8.438, 3.631, 14.607], [1.568, 3.801, 15.458], [3.147, 2.481, 12.786], [-0.048, 2.872, 15.366], [0.151, 6.484, 13.296], [3.572, 4.54, 19.537], [7.069, 8.505, 13.168], [8.301, 2.775, 16.916]]}, "run_times": ["melt and quench of 2 cells with the learned potential PET-MAD, 64 runs (164 atoms): 2,820 to 4,438 s each on 4 vCPUs (AMD EPYC, Intel Xeon).", "r²SCAN relaxation in VASP, 128 runs (164 atoms): 998 to 4,667 s each on 16 vCPUs (AMD EPYC, Intel Xeon).", "HSE06 single point in VASP, 4 runs (164 atoms): 1,735 to 1,908 s each on 16 vCPUs (AMD EPYC, Intel Xeon)."]}